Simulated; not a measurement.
{"formula": "Sc3IrIn3Ge2", "space_group": "P-62m", "property": "plasma frequency and Fermi velocity", "method": {"name": "r²SCAN", "program": "The DFT code and BoltzTraP2 26.3.1", "known_error": "In our tests on 28 metals, its plasma frequencies missed the measured ones by 13% in the median and were mostly too high, most of all in the magnets Fe and FeSn, at 1.7 and 2.6 times the measured."}, "notes": ["BoltzTraP2 interpolated the bands from 252 irreducible k-points. The sums over the Fermi surface are at 300 K, without spin–orbit coupling. The plasma frequency is Drude's, unscreened. All electrons are taken to have one mean free path λ, which isn't calculated. Correlations that make electrons heavier are left out."], "values": {"plasma_frequency_eV": 2.75, "rms_fermi_velocity_1e5_m_per_s": 4.6, "resistivity_times_mean_free_path_1e-16_ohm_m2": 30.7, "lowest_plasma_frequency_eV": 2.68, "highest_plasma_frequency_eV": 2.89, "resistivity_times_mean_free_path_along_best_axis_1e-16_ohm_m2": 23.8, "resistivity_times_mean_free_path_along_worst_axis_1e-16_ohm_m2": 35.9}, "structure": {"cell": {"a": 7.072, "c": 4.151}, "sites": [["Sc", "3f", 0.4001, 0, 0], ["Ir", "1a", 0, 0, 0], ["In", "3g", 0.7493, 0, 0.5], ["Ge", "2d", "1/3", "2/3", 0.5]], "relaxed_in": "r²SCAN", "starting_structure": "a calculated one from the Alexandria database"}, "ground_state": {"method": "r²SCAN", "program": "dft", "energy_above_hull_meV_per_atom": 42, "magnetic_order": "none"}, "notes_on_the_results": {"notes": ["The plasma frequency is 2.68 eV in the ab plane and 2.89 along c, with a root mean square of 2.75. On their own k-mesh, these sums have 0.27 states per eV and atom at the Fermi level.", "The resistivity times λ is 35.9 × 10⁻¹⁶ Ω m² in the ab plane and 23.8 along c, with a harmonic mean of 30.7."]}, "run_times": {"this_property": ["r²SCAN single point with band energies (9 atoms, 360 k-points, bands at 48 k-points): 23 s on 4 vCPUs (AMD EPYC).", "r²SCAN single point with band energies, 4 runs (9 atoms, 360 k-points): from 10 s (bands at 126 k-points) to 22 s (bands at 320 k-points) on 16 vCPUs (AMD EPYC), summing to 64 s.", "BoltzTraP2, band interpolation and Boltzmann transport, 3 runs (9 atoms, 6 bands): from 4 s (48 irreducible k-points) to 5 s (252 irreducible k-points) on 4 vCPUs (AMD EPYC), summing to 13 s.", "Together these used 19 vCPU-minutes."]}}